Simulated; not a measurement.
{"formula": "Rh4Pt5Zn", "space_group": "P4/mmm", "property": "relaxed structure and formation energy", "method": {"name": "r²SCAN", "program": "dft", "known_error": "On alloys and other crystals with few anions or none in our tests, it missed measured formation enthalpies by 0.05 eV per atom and volumes by 1.5% on average. Its competing phases and elements may have used any of our builds. Put on one zero, their energies agreed within 0.13 meV per atom in nine of ten, but about one magnetic run in fifty ended in another state."}, "notes": ["A learned potential took the relaxation's first steps, and DFT finished it. No distortion of lower symmetry was looked for, except any that an order of spins or orbitals brings, so the crystal may be unstable against one.", "The values with spin–orbit coupling rest on a further run, with no atom moved and the spins started along c. All the others leave it out.", "The hull is built from a list of measured and predicted phases of these elements, in the same method. Most of those were relaxed by a learned potential and then loosely by DFT, which in a few left the potential's cell as it was.", "In our tests the cohesive energies of 22 transition metals missed by 0.4 eV per atom on average, and a compound carries its elements' errors in proportion.", "The states at the Fermi level are averaged over about 0.1 eV.", "A label such as Rh1 counts that element's sites, in the structure's order.", "The formation energy is relative to fcc Rh, fcc Pt and hcp Zn.", "Our list of phases has no other structure of this formula, so none was compared.", "The magnetic orders were compared without spin–orbit coupling, which is strong on Rh, and can change which is lowest.", "r²SCAN can give a metal moments that are too large, or that the real one lacks, and can choose the wrong order."], "values": {"formation_energy_eV_per_atom": -0.131, "energy_above_hull_meV_per_atom": 32, "cohesive_energy_eV_per_atom": 5.29, "band_gap_eV": 0.0, "states_at_fermi_level_per_eV_per_atom": 1.25, "unenhanced_sommerfeld_coefficient_mJ_per_K2_per_mol_of_atoms": 2.95, "density_g_per_cm3": 16.66, "volume_Å3_per_atom": 14.48, "magnetic_order": "antiferromagnetic", "kind_of_order_is_decided_in_this_method": true, "net_moment_μB_per_formula_unit": 0.0, "formation_energy_with_spin_orbit_eV_per_atom": -0.131, "band_gap_with_spin_orbit_eV": 0.0, "states_at_fermi_level_with_spin_orbit_per_eV_per_atom": 1.24, "dimensions_of_bonding": 3, "is_polar": false, "nearest_neighbours_Å": {"Pt–Zn": 2.68, "Rh–Pt": 2.73}, "neighbours": {"Rh1": "8 Pt (4 at 2.73 and 4 at 2.74 Å) and 4 Rh at 2.75 Å [cuboctahedron]", "Rh2": "8 Pt (4 at 2.73 and 4 at 2.77 Å) and 4 Rh at 2.75 Å [cuboctahedron]", "Pt1": "8 Rh at 2.74 Å and 4 Pt at 2.75 Å [cuboctahedron]", "Pt2": "8 Rh at 2.73 Å and 4 Pt at 2.75 Å [cuboctahedron]", "Pt3": "4 Zn at 2.68 Å, 4 Pt at 2.75 Å and 4 Rh at 2.77 Å [cuboctahedron]", "Zn": "8 Pt at 2.68 Å and 4 Zn at 2.75 Å [cuboctahedron]"}, "shortest_distances_of_other_pairs_Å": {"Rh–Zn": 3.81}, "lowest_mixture_of_other_formulas": [{"formula": "Rh3Pt", "space_group": "I4/mmm", "share_of_atoms": 0.533, "formation_energy_eV_per_atom": -0.023, "structure_is_from": "the Materials Project"}, {"formula": "Pt3Zn", "space_group": "Pm-3m", "share_of_atoms": 0.267, "formation_energy_eV_per_atom": -0.364, "structure_is_from": "the Materials Project"}, {"formula": "Pt5Zn", "space_group": "Cmmm", "share_of_atoms": 0.2, "formation_energy_eV_per_atom": -0.267, "structure_is_from": "Alexandria"}], "energy_above_that_mixture_meV_per_atom": 32}, "structure": {"cell": {"a": 2.747, "c": 19.186}, "sites": [["Rh", "2g", 0, 0, 0.1008], ["Rh", "2g", 0, 0, 0.3012], ["Pt", "1c", 0.5, 0.5, 0], ["Pt", "2h", 0.5, 0.5, 0.2011], ["Pt", "2h", 0.5, 0.5, 0.4038], ["Zn", "1b", 0, 0, 0.5]], "relaxed_in": "r²SCAN", "before_relaxation": {"source": "a calculated one from the Alexandria database", "space_group": "P4/mmm", "cell": {"a": 2.773, "c": 19.323}, "sites": [["Rh", "2g", 0, 0, 0.1013], ["Rh", "2g", 0, 0, 0.3004], ["Pt", "1c", 0.5, 0.5, 0], ["Pt", "2h", 0.5, 0.5, 0.2011], ["Pt", "2h", 0.5, 0.5, 0.4033], ["Zn", "1b", 0, 0, 0.5]]}}, "run_times": {"relaxation_and_ground_state": ["The learned potential PET-MAD, first guess at the structure, which DFT may not use (10 atoms): 17 s on 4 vCPUs (AMD EPYC).", "r²SCAN single point, 3 runs (spin-polarised): from 5.2 min (10 atoms, 64 k-points) to 16 min (20 atoms, 121 k-points, light settings) on 4 vCPUs (Intel Xeon), summing to 33 min.", "r²SCAN single point, 13 runs (20 atoms, spin-polarised, light settings): from 42 s (128 k-points) to 4.8 min (162 k-points) on 16 vCPUs, summing to 29 min.", "r²SCAN relaxation, 3 runs (10 atoms, spin-polarised): from 16 s (256 k-points, 4 steps) to 77 s (676 k-points, 5 steps) on 16 vCPUs (Intel Xeon), summing to 1.8 min.", "r²SCAN single point, 14 runs (10 atoms, light settings): from 12 s (242 k-points) to 1.9 min (242 k-points, spin-polarised) on 4 vCPUs (Intel Xeon), summing to 14 min.", "r²SCAN single point, 7 runs (spin-polarised): from 20 s (10 atoms, 676 k-points) to 93 s (20 atoms, 128 k-points, light settings) on 16 vCPUs (Intel Xeon), summing to 4.9 min.", "r²SCAN single point with band energies (10 atoms, 676 k-points, bands at 177 k-points, spin-polarised): 42 s on 16 vCPUs (Intel Xeon).", "r²SCAN single point with density of states (10 atoms, 162 k-points, 1,296-point k-mesh for the density of states, spin-polarised): 26 s on 16 vCPUs (Intel Xeon).", "r²SCAN+SOC single point with density of states (10 atoms, 162 k-points, 1,296-point k-mesh for the density of states): 68 s on 16 vCPUs (Intel Xeon).", "Together these used 13 vCPU-hours."]}}